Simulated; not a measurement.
{"formula": "AcAl2CrO6", "space_group": "C2/c", "property": "magnetic ordering temperature, exchange couplings and magnons", "method": {"name": "r²SCAN+U (U = 1 eV on Cr) fit to collinear orders' energies, with a classical Monte Carlo", "program": "The DFT code and UppASD 6.0.2", "known_error": "On oxides and fluorides with a U it was mostly too low, and came within a quarter of the measured ordering temperature for 7 of 9 in our first test but only 1 of 11 in a second, where it gave 0.1 to 2 times the measured one, and it was far too high for a ferromagnetic iodide."}, "notes": ["These values belong to the calculated collinear order, which may well not be the real one, and another order would have others.", "The couplings are from the energies of collinear orders, with the relaxed crystal held. 14 runs were made, in cells of up to 40 atoms. The k-meshes have 20 to 40 points.", "The Curie–Weiss temperature is much rougher than an ordering temperature, and can have the wrong sign where couplings compete.", "A coupling's neighbours are the number of such pairs that an atom of its first site has, on average.", "With the same couplings, quantum spins S would have mean-field and Curie–Weiss temperatures (S + 1)/S times as large as these classical ones.", "With a U the couplings and magnons may still be too strong. Classical spins order too low, which can hide that in the temperature.", "The values leave out spin–orbit coupling.", "The remaining notes are on the crystal's structure and ground state.", "In our tests on oxides, the gap in r²SCAN with a U missed measured ones by 0.5 eV on average, and was about as often too wide as too narrow.", "r²SCAN+U can choose the wrong magnetic order, or give one to a crystal that really has none."], "caution": "The crystal's structure or ground state is in some doubt; see the notes after the results.", "values": {"curie_temperature_K": 6.2, "mean_field_temperature_K": 17, "curie_weiss_temperature_K": 17, "model_keeps_the_order": true, "magnon_bandwidth_meV": 5.9, "spin_wave_stiffness_meV_Å2": 4.0, "exchange_stiffness_pJ_per_m": 0.04, "mean_spins_with_what_they_induce_μB": {"Cr": 3.0}, "chief_couplings": [{"pair": "Cr–Cr", "distance_Å": 3.17, "neighbours": 2, "J_meV": 2.04}, {"pair": "Cr–Cr", "distance_Å": 5.48, "neighbours": 2, "J_meV": 0.04}, {"pair": "Cr–Cr", "distance_Å": 5.86, "neighbours": 2, "J_meV": -0.04}, {"pair": "Cr–Cr", "distance_Å": 6.81, "neighbours": 4, "J_meV": 0.08}, {"pair": "Cr–Cr", "distance_Å": 7.02, "neighbours": 2, "J_meV": 0.03}]}, "structure": {"cell": {"a": 10.038, "b": 9.206, "c": 5.484, "beta": 105.75}, "sites": [["Al", "8f", 0.215, 0.0963, 0.3079], ["Cr", "4e", 0, 0.4141, 0.25], ["Ac", "4e", 0, 0.8128, 0.25], ["O", "8f", 0.1033, 0.42, 0.6215], ["O", "8f", 0.1358, 0.2637, 0.2043], ["O", "8f", 0.1477, 0.0156, 0.538]], "relaxed_in": "r²SCAN+U (U = 1 eV on Cr)", "starting_structure": "a calculated one from the Alexandria database"}, "ground_state": {"method": "r²SCAN+U", "program": "dft", "energy_above_hull_meV_per_atom": 44, "magnetic_order": "ferromagnetic", "kind_of_order_is_decided_in_this_method": false}, "notes_on_the_results": {"notes": ["They are fitted to E = −Σ J e·e over pairs of unit vectors, so a positive J favours parallel spins. There are 5 couplings, out to 7.0 Å, which take in those of longer bonds. The fit misses the energies by 0.00 meV per spin, where those energies span 4.4 meV per spin.", "All of one atom's couplings add up to: Cr +4.49 meV.", "In the model this order is stable against every small turn, so no spiral, canting or other order lies lower.", "The magnons are from linear spin-wave theory without anisotropy. Their stiffness is the geometric mean of three principal values that run from 2.3 to 12 meV Å².", "The remaining notes are on the crystal's structure and ground state.", "The magnetic order is undecided, since the lowest states are too close to rank with confidence.", "The gap depends on the order: in r²SCAN+U and on the same k-points, another state, with opposed spins and no net moment, has a gap that is 0.08 eV wider."]}, "run_times": {"this_property": ["r²SCAN+U single point, 2 runs (20 atoms, 40 k-points, spin-polarised): 67 to 96 s each on 4 vCPUs (Intel Xeon).", "r²SCAN+U single point, 12 runs (40 atoms, spin-polarised): from 31 s (20 k-points) to 55 s (24 k-points) on 16 vCPUs (Intel Xeon), summing to 8.4 min.", "UppASD, classical Heisenberg Monte Carlo temperature scan with the model's ground state and spin waves (2 spins and 12 couplings per cell, supercells of some thousands of spins): 43 s on 16 vCPUs (AMD EPYC).", "Together these used 2.6 vCPU-hours."]}}